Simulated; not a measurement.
{"formula": "K3La2YS6", "space_group": "C2/m", "property": "spin–orbit splittings at the band edges", "method": {"name": "r²SCAN with spin–orbit coupling", "program": "dft", "known_error": "In our tests on 11 semiconductors with no atom heavier than tellurium, r²SCAN's split-off energies were typically 5% under the measured ones (in Carrier and Wei, arXiv:cond-mat/0403409), while its gaps are usually too narrow, and its spin splittings have had only one test against measurement (Sakano et al., arXiv:1205.3005)."}, "notes": ["The bands, and so the gap, were made self-consistent with spin–orbit coupling, with no atom moved.", "The crystal has an inversion, which with time reversal keeps every level twofold, so no band's spins are split.", "Coordinates of k are in the reciprocal axes of the conventional cell.", "The remaining notes are on the crystal's structure and ground state.", "The gap in r²SCAN+rVV10 is typically 20 to 30% too narrow, by our tests."], "caution": "Some of these results are doubtful; see the notes after them.", "structure": {"cell": {"a": 7.259, "b": 12.575, "c": 7.657, "beta": 108.45}, "sites": [["K", "2a", 0, 0, 0], ["K", "4g", 0, 0.3326, 0], ["La", "4h", 0, 0.1665, 0.5], ["Y", "2d", 0, 0.5, 0.5], ["S", "4i", 0.2487, 0, 0.709], ["S", "8j", 0.2303, 0.3394, 0.7093]], "relaxed_in": "r²SCAN+rVV10", "starting_structure": "a calculated one from the Alexandria database"}, "values": {"r²SCAN_gap_without_the_coupling_eV": 2.9, "r²SCAN_gap_with_the_coupling_eV": 2.86, "valence_top_at": "Γ", "conduction_bottom_at": "zone-boundary point k = (0, 1, 0)", "valence_spin_splitting_meV": 0, "valence_spin_splitting_coefficient_α_eV_Å": 0, "conduction_spin_splitting_meV": 0, "conduction_spin_splitting_coefficient_α_eV_Å": 0}, "ground_state": {"method": "r²SCAN+rVV10", "program": "dft", "energy_above_hull_meV_per_atom": 7, "magnetic_order": "none"}, "notes_on_the_results": {"notes": ["Without the coupling, the valence edge at Γ has three levels within 187 meV. With it, the second pair of levels there lies 70 meV lower than the first, and the third 238 meV lower. The closest fit to one threefold level has a split-off energy of 111 meV. That doesn't count as a value, since without the coupling another level lies only 183 meV beyond them, and may be among those pairs.", "Without the coupling, the conduction edge isn't a threefold level that lies clear of the other bands, so it gets no split-off energy."]}, "run_times": {"this_property": ["r²SCAN single point, 2 runs (12 atoms): 11 s (30 k-points) and 26 s (5×5×5 k-mesh) on 4 vCPUs (Intel Xeon).", "r²SCAN single point with band energies (12 atoms, 30 k-points, bands at 77 k-points): 6 s on 16 vCPUs (AMD EPYC).", "r²SCAN single point with band energies (12 atoms, 30 k-points, bands at 18 k-points): 13 s on 4 vCPUs (Intel Xeon).", "r²SCAN+SOC single point with band energies (12 atoms, 30 k-points, with a search for the band edges over many further k-points): 20 s on 16 vCPUs (Intel Xeon).", "Together these used 10 vCPU-minutes."]}}